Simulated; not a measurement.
{"film": "amorphous InGaZnO₄ (cooled at 3 K/ps)", "defect": "one added H", "series": "Added H atoms in amorphous InGaZnO₄ (cooled at 3 K/ps), from site to site", "method": "Plane-wave PAW DFT in our DFT code, at the one k-point (¼, ¼, ¼) and at the film's own fixed lattice. r²SCAN found the structures, with the middle of a smooth cutoff at 330 eV in the searches and then at 540 eV. HSE06, DD-PBE0 and HISS are single points at those structures, at 510 eV. DD-PBE0 has 1/ε∞ = 0.275 of exact exchange, by the film's calculated ε∞, and HISS is a double range-separated hybrid. An even number of electrons was relaxed without spin, and then tested for a lower magnetic state in r²SCAN, but in the hybrids only at saddles with a narrow gap. \"HSE06, relaxed\" is no single point, but has each structure converged again in HSE06. At each charge DFT relaxed starting structures about the site, and for a full shell that stayed there a learned potential proposed more. The lowest form at the site was taken, which needn't be the lowest in the cell. Where hops were searched, it then settled, step by step, into any lower minimum that it reaches with its electrons kept, either over less than 0.2 eV or, if that minimum is no hop away, by a way no higher than its lowest hop. Values are for the settled form unless they say otherwise. H was searched throughout one sphere, of radius 3.5 Å about an O, so its forms lie at different places. At +1 it's a hydroxyl. At −1 it was searched as H⁻ on metal, and separately as a hydroxyl beside two electrons that metals trap within 4.2 Å of the H, and a level takes the lower of those in each method unless it says otherwise. That second search mostly began by drawing two metals together as the O between them made way. It had no learned potential, hops or settling, so how fast its form arises is unknown, and charge 0 wasn't started from it. A hop moves an O or H by over 1.5 Å to another site, or changes what an H is bonded to. It keeps any trapped electrons at every minimum and saddle on its way, and in r²SCAN has a barrier back of at least 0.15 eV. Its barrier is r²SCAN's highest saddle over the start, with no zero-point energy or correction for images. Where it has several, those within 0.1 eV of that one were tested too, and some lower ones, as where its prefactor is large. Its rate adds the waiting time over any of them that lengthens the wait by a quarter or more in some method. An untested one may still be the slowest. A rate is along that one way, and counts no time in any minimum but the start. A hop's end may fall further. A single hop may be undone, so these aren't the activation energies of diffusion. Climbing-image nudged elastic bands (NEBs) ran towards the likeliest neighbouring minima. A saddle was sought at each hump, and any that converged was relaxed down both sides, until saddles, or NEBs with no hump, joined the two ends, or a few rounds had run. The lowest hops found are given, with each sort of end in turn. Rates are from harmonic transition-state theory with quantum modes and no thermal expansion, times Skodje and Truhlar's tunnelling factor for a parabolic barrier. A prefactor is one saddle's rate divided by exp(−barrier/kT), so it includes the zero-point energy, which the barrier leaves out. Every method's rate has r²SCAN's prefactor, in which any other mode within 15 cm⁻¹ of zero counts as 15. The modes are the whole cell's, at the lower cutoff. Structures and charges are r²SCAN's. In, Ga and Zn count as bonded to O within 2.65, 2.35 and 2.5 Å, and to H within 2.45, 2.2 and 2.25. A bond to O is broken or made if it passes that by 0.15 Å on both sides. Coordinates are in Å from the O, the vacant site, the H or the middle of two H.", "film's_making": "The film is modelled by 8 cubic, periodic and stoichiometric cells of 168 atoms, with no surface and no hydrogen of their own. A learned potential cooled each from a melt, at 3 K/ps from 1,900 to 700 K, at no pressure. r²SCAN relaxed the cells to zero pressure, though a cube keeps a shear stress of about 1 GPa, and aged them: it put a vacancy (neutral, and +2) or a proton at each O, or a hydride beside each metal atom, relaxed, undid that and relaxed again, and kept any form that was over 0.04 eV lower with no O–O or metal–metal bond. A wider search can still find lower ones. A sputtered or ALD film isn't made so, and its structure may differ.", "known_errors": "At 34 sites r²SCAN's search was repeated with twice the effort and another seed. Of their 50 lowest barriers, 37 stayed within 0.05 eV. The rest moved by a median of 24%, and three several-fold, mostly as the defect began in another form. At the full cutoff and with opposite finite differences, 12 hops' r²SCAN prefactors moved by 0.08 of a decade (root mean square; 20%), but the harmonic approximation itself wasn't tested. Converged again in cells eight times as large, in r²SCAN at the lower cutoff, 61 barriers moved by 0.10 eV (root mean square; 12% of their mean), and most where the defect rearranges the film widely. Nine more had saddles whose filled level lay over r²SCAN's conduction edge or within 0.3 eV of it, and at least four of those ionised. Even with their electrons kept at the defect, the nine fell by 25% on average (17% in HSE06 at those structures), and two by over 75%. At the same structures, 31 r²SCAN barriers differed in VASP by 0.05 eV (root mean square; 6%). Against the RPA at the same structures, 36 barriers of defects with H were on average 12% lower in r²SCAN, and 7 to 8% in HSE06 and DD-PBE0, while HISS's scattered by 12%. For 24 of bare vacancies, the root mean square difference was 5% in HSE06 and DD-PBE0, 10% in r²SCAN and 14% in HISS. ", "lab_check": "We found no measurement of single hops in a film, or of H⁻'s, so only H⁺'s long-range diffusion was tested. For H⁺ in crystalline In₂O₃, HSE06's diffusivity at 450 °C was 6 times the measured one, within our bar of 30 times, but its activation energy was 44% (0.21 eV) too high, which misses our bar of 25%. In amorphous InGaZnO₄, HSE06's diffusivity (a geometric mean of eight cells) was off from four measured ones by a factor of 12 (from the logarithms' root mean square), within the bar of 30, being about 12 times too low at 100 °C and 19 times too high at 400. Its activation energy was 54% (0.44 eV) over the slope through those four, which misses the bar of 25%, and the other methods' were 46 to 68% over. The search was widened after the first comparison, in which HSE06 had a factor of 14 and 61%. The four are from one study, by way of a later paper's figure, of films rich in H whose ratio we took to be 1:1:1, and don't lie on one line: deuterium's slope up to 200 °C is 0.89 eV, and H's from 300 °C is 1.29. In crystalline ZnO, where we set no bar as measured slopes disagree, HSE06's diffusivity at 300 °C was about 85 times two measured ones, which traps may lower. Models of films' anneals and transistors' drift that were built on like calculations have missed their tests against measurements.", "cell": {"atoms": "In24 Ga24 Zn24 O96", "side_Å": 12.88, "film's_density_g/cm³": 5.88}, "site": "cell 5, site 127, an O that was chosen at random, apart from its cell's others", "charges": [{"charge": "+1", "start": {"hydrogen_is": "a hydroxyl", "hydrogen": [{"nearest_O_Å": 0.992, "next_O_Å": 1.79, "between_those_O_Å": 2.79, "nearest_O's_metals": "Ga at 1.85 Å (4 O), Ga at 2.14 Å (5 O)", "Bader_charge_e": 0.62}]}, "search": "32 relaxations at neighbouring places, 46 NEBs and 55 saddles", "hops": [{"hop": "the proton moves to another O", "saddles_on_the_way": 2, "at_the_highest": "H turns on its O", "H_moves_Å": [3.37], "film's_change": {"furthest_move": "Ga by 0.57 Å", "move_over_0.5_Å": "1 Ga"}, "saddle": {"its_unstable_mode_moves_most": "H", "hydrogen": [{"nearest_O_Å": 0.963, "next_O_Å": 2.02, "between_those_O_Å": 2.93, "nearest_O's_metals": "Ga at 1.80 Å (4 O), In at 2.32 Å (6 O)", "Bader_charge_e": 0.59}], "atoms_within_3.5_Å_of_the_moving_H_xyz": "H 0.00 0.00 0.00; O -0.03 0.15 0.95; O 0.38 0.38 -1.94; Ga 1.55 -0.89 -1.38; Ga -0.99 1.62 1.35; O 0.56 -2.40 -1.02; O 2.74 -0.30 -0.17; O -2.48 -1.85 0.39; O 2.09 2.32 0.41; In 0.51 -0.50 3.11; Ga -0.79 -0.26 -3.21; O -2.76 1.15 1.45; O 1.41 -2.11 2.21; In -1.63 -2.71 -1.26; O -0.66 1.26 3.17; O -0.87 3.31 0.72", "imaginary_wavenumber_cm⁻¹": 344}, "end": {"hydrogen_is": "a hydroxyl", "hydrogen": [{"nearest_O_Å": 1.025, "next_O_Å": 1.5, "between_those_O_Å": 2.44, "nearest_O's_metals": "Ga at 1.88 Å (4 O), Zn at 1.97 Å (5 O), In at 2.34 Å (6 O)", "Bader_charge_e": 0.62}]}, "end_over_the_start_eV": {"r²SCAN": 0.23, "HSE06": 0.21, "DD-PBE0": 0.2, "HISS": 0.17, "HSE06, relaxed": 0.21}, "barrier_eV": {"r²SCAN": 0.56, "HSE06": 0.54, "DD-PBE0": 0.53, "HISS": 0.49, "HSE06, relaxed": 0.54}, "barrier's_range_across_methods": {"eV": 0.06, "percent_of_their_mean": 12}, "zero-point_change_eV": -0.01, "other_saddles_that_slow_it": [{"over_r²SCAN's_highest_eV": {"r²SCAN": -0.02, "HSE06": 0.01, "DD-PBE0": 0.03, "HISS": 0.12}, "imaginary_wavenumber_cm⁻¹": 108, "zero-point_change_eV": -0.02, "prefactor_THz": {"100 °C": 1.4, "250 °C": 1.2, "400 °C": 1.1}}], "rates": {"100 °C": {"prefactor_THz": 8.8, "log10_of_the_rate_per_second": {"r²SCAN": 4.8, "HSE06": 4.6, "DD-PBE0": 4.5, "HISS": 3.8, "HSE06, relaxed": 4.7}, "range_in_decades": 1.0, "H's_rate_over_D's": 1.2}, "250 °C": {"prefactor_THz": 9.4, "log10_of_the_rate_per_second": {"r²SCAN": 6.8, "HSE06": 6.7, "DD-PBE0": 6.6, "HISS": 6.1, "HSE06, relaxed": 6.7}, "range_in_decades": 0.7, "H's_rate_over_D's": 1.2}, "400 °C": {"prefactor_THz": 10.0, "log10_of_the_rate_per_second": {"r²SCAN": 8.0, "HSE06": 7.9, "DD-PBE0": 7.8, "HISS": 7.4, "HSE06, relaxed": 7.9}, "range_in_decades": 0.5, "H's_rate_over_D's": 1.1}}, "notes": ["Its rates, and H's over D's (in r²SCAN), count the other saddle given too, while the barrier and the prefactor beside them are those of r²SCAN's highest alone. A height over it is from single points at both saddles, as the search left them, with spin tested only at a narrow gap. Relaxed HSE06 takes HSE06's."]}, {"hop": "the proton moves to another O", "saddles_on_the_way": 3, "H_moves_Å": [3.0], "film's_change": {"furthest_move": "Zn by 1.07 Å", "move_over_0.5_Å": "1 Zn", "bonds_broken": "1 Zn–O", "bonds_made": "1 Zn–O"}, "saddle": {"its_unstable_mode_moves_most": "H", "hydrogen": [{"nearest_O_Å": 1.236, "next_O_Å": 1.28, "between_those_O_Å": 2.51, "nearest_O's_metals": "Zn at 2.01 Å (4 O), In at 2.14 Å (6 O), In at 2.26 Å (5 O)", "Bader_charge_e": 0.62}], "atoms_within_3.5_Å_of_the_moving_H_xyz": "H 0.00 0.00 0.00; O 0.56 -0.97 0.53; O -0.73 0.90 -0.53; Zn -1.13 -1.28 1.57; Ga -0.67 2.35 0.65; O 1.25 -0.32 -2.32; O 0.74 1.88 1.76; Zn -0.37 0.60 -2.60; In 1.69 -1.92 -1.02; Zn -2.62 0.35 -1.03; O -2.71 -0.90 0.58; O -1.03 -0.03 2.98; Zn -2.14 -2.33 -0.86; O -0.42 -2.99 -1.38; O -2.00 -0.55 -2.75; In 1.41 -2.31 2.13", "imaginary_wavenumber_cm⁻¹": 1162}, "end": {"hydrogen_is": "a hydroxyl", "hydrogen": [{"nearest_O_Å": 0.982, "next_O_Å": 2.08, "between_those_O_Å": 3.04, "nearest_O's_metals": "Ga at 1.92 Å (4 O), Zn at 2.08 Å (4 O), Zn at 2.29 Å (4 O)", "Bader_charge_e": 0.61}]}, "end_over_the_start_eV": {"r²SCAN": 0.39, "HSE06": 0.4, "DD-PBE0": 0.39, "HISS": 0.35, "HSE06, relaxed": 0.4}, "barrier_eV": {"r²SCAN": 0.8, "HSE06": 0.88, "DD-PBE0": 0.89, "HISS": 0.94, "HSE06, relaxed": 0.88}, "barrier's_range_across_methods": {"eV": 0.13, "percent_of_their_mean": 15}, "zero-point_change_eV": -0.14, "rates": {"100 °C": {"prefactor_THz": 3000.0, "log10_of_the_rate_per_second": {"r²SCAN": 4.6, "HSE06": 3.6, "DD-PBE0": 3.4, "HISS": 2.8, "HSE06, relaxed": 3.6}, "range_in_decades": 1.8, "H's_rate_over_D's": 6.4}, "250 °C": {"prefactor_THz": 620.0, "log10_of_the_rate_per_second": {"r²SCAN": 7.1, "HSE06": 6.3, "DD-PBE0": 6.2, "HISS": 5.8, "HSE06, relaxed": 6.3}, "range_in_decades": 1.3, "H's_rate_over_D's": 3.4}, "400 °C": {"prefactor_THz": 300.0, "log10_of_the_rate_per_second": {"r²SCAN": 8.5, "HSE06": 7.9, "DD-PBE0": 7.8, "HISS": 7.5, "HSE06, relaxed": 7.9}, "range_in_decades": 1.0, "H's_rate_over_D's": 2.5}}}, {"hop": "the proton moves to another O", "saddles_on_the_way": 1, "H_moves_Å": [2.0], "film's_change": {"furthest_move": "Ga by 0.59 Å", "move_over_0.5_Å": "1 Ga"}, "saddle": {"its_unstable_mode_moves_most": "H", "hydrogen": [{"nearest_O_Å": 1.158, "next_O_Å": 1.34, "between_those_O_Å": 2.42, "nearest_O's_metals": "Ga at 1.95 Å (5 O), In at 2.21 Å (5 O), In at 2.37 Å (6 O)", "Bader_charge_e": 0.62}], "atoms_within_3.5_Å_of_the_moving_H_xyz": "H 0.00 0.00 0.00; O 0.30 -0.74 -0.84; O 0.06 1.21 0.57; Ga 1.31 0.85 -1.33; O 1.41 -0.79 2.02; O -2.64 -0.47 0.17; In -1.91 -1.28 -1.53; In 0.43 0.84 2.83; Ga -0.93 2.71 0.85; O 0.25 1.96 -2.26; In 1.83 -2.32 -0.65; O 2.79 1.13 -0.36; Zn 2.92 0.21 1.31; In -2.26 -1.80 1.68; O -1.73 0.05 2.91", "imaginary_wavenumber_cm⁻¹": 904}, "end": {"hydrogen_is": "a hydroxyl", "hydrogen": [{"nearest_O_Å": 0.984, "next_O_Å": 1.97, "between_those_O_Å": 2.82, "nearest_O's_metals": "Ga at 2.02 Å (4 O), In at 2.20 Å (5 O), In at 2.51 Å (6 O)", "Bader_charge_e": 0.6}]}, "end_over_the_start_eV": {"r²SCAN": 0.54, "HSE06": 0.55, "DD-PBE0": 0.55, "HISS": 0.54, "HSE06, relaxed": 0.56}, "barrier_eV": {"r²SCAN": 1.08, "HSE06": 1.13, "DD-PBE0": 1.15, "HISS": 1.25, "HSE06, relaxed": 1.13}, "barrier's_range_across_methods": {"eV": 0.17, "percent_of_their_mean": 15}, "zero-point_change_eV": -0.14, "rates": {"100 °C": {"prefactor_THz": 440.0, "log10_of_the_rate_per_second": {"r²SCAN": 0.0, "HSE06": -0.6, "DD-PBE0": -0.9, "HISS": -2.3, "HSE06, relaxed": -0.6}, "range_in_decades": 2.3, "H's_rate_over_D's": 4.5}, "250 °C": {"prefactor_THz": 120.0, "log10_of_the_rate_per_second": {"r²SCAN": 3.6, "HSE06": 3.2, "DD-PBE0": 3.0, "HISS": 2.0, "HSE06, relaxed": 3.2}, "range_in_decades": 1.6, "H's_rate_over_D's": 2.8}, "400 °C": {"prefactor_THz": 65.0, "log10_of_the_rate_per_second": {"r²SCAN": 5.7, "HSE06": 5.4, "DD-PBE0": 5.2, "HISS": 4.4, "HSE06, relaxed": 5.4}, "range_in_decades": 1.3, "H's_rate_over_D's": 2.3}}}], "notes": ["It also shifts to and from a neighbouring place, over less than 0.2 eV and with too low a barrier back to count as a hop."]}, {"charge": "−1", "start": {"hydrogen_is": "H on metal", "hydrogen": [{"nearest_O_Å": 2.442, "its_metals": "Zn at 1.62 Å (3 O), Zn at 1.69 Å (4 O)", "Bader_charge_e": -0.41}]}, "search": "22 relaxations at neighbouring places, 14 NEBs and 24 saddles", "ionising": "It can give electrons to the conduction band, as it becomes a hydroxyl. In r²SCAN the lowest such way found has its top 0.85 eV over the start. That is only an upper bound, and has no rate, since the band lies well over its true edge at this k-point.", "hops": [{"hop": "H moves among the metals", "saddles_on_the_way": 2, "H_moves_Å": [1.51], "film's_change": {"furthest_move": "Zn by 0.62 Å", "move_over_0.5_Å": "1 Zn and 1 O", "bonds_broken": "1 Zn–O", "bonds_made": "2 Zn–O"}, "saddle": {"its_unstable_mode_moves_most": "H", "hydrogen": [{"nearest_O_Å": 2.177, "its_metals": "Zn at 1.54 Å (3 O), Zn at 1.58 Å (4 O)", "Bader_charge_e": -0.41}], "atoms_within_3.5_Å_of_the_moving_H_xyz": "H 0.00 0.00 0.00; Zn -1.10 -0.83 -0.70; Zn 0.14 1.21 1.00; O 0.65 -1.55 -1.39; O 2.09 0.64 0.82; O -2.06 1.17 0.91; O -0.10 2.73 -0.48; Zn -1.85 1.90 -0.95; In 2.67 -0.37 -0.86; O -2.01 -2.01 0.81; O -1.13 1.05 -2.68; O 0.43 -1.64 2.66; O 0.12 1.48 2.90; Zn 0.49 2.21 -2.37; O -2.85 -0.77 -1.45; O 2.13 1.26 -2.19; In 2.27 -0.74 2.30; Ga -0.72 -2.84 1.81", "imaginary_wavenumber_cm⁻¹": 458}, "end": {"hydrogen_is": "H on metal", "hydrogen": [{"nearest_O_Å": 2.327, "its_metals": "Zn at 1.58 Å (3 O), Zn at 1.68 Å (4 O), Zn at 2.18 Å (4 O)", "Bader_charge_e": -0.4}]}, "end_over_the_start_eV": {"r²SCAN": 0.07, "HSE06": 0.09, "DD-PBE0": 0.11, "HISS": 0.22, "HSE06, relaxed": 0.09}, "barrier_eV": {"r²SCAN": 0.24, "HSE06": 0.27, "DD-PBE0": 0.29, "HISS": 0.38, "HSE06, relaxed": 0.27}, "barrier's_range_across_methods": {"eV": 0.14, "percent_of_their_mean": 49}, "zero-point_change_eV": -0.04, "rates": {"100 °C": {"prefactor_THz": 33.0, "log10_of_the_rate_per_second": {"r²SCAN": 10.3, "HSE06": 9.9, "DD-PBE0": 9.6, "HISS": 8.4, "HSE06, relaxed": 9.8}, "range_in_decades": 1.9, "H's_rate_over_D's": 1.3}, "250 °C": {"prefactor_THz": 31.0, "log10_of_the_rate_per_second": {"r²SCAN": 11.2, "HSE06": 10.9, "DD-PBE0": 10.7, "HISS": 9.8, "HSE06, relaxed": 10.9}, "range_in_decades": 1.4, "H's_rate_over_D's": 1.3}, "400 °C": {"prefactor_THz": 32.0, "log10_of_the_rate_per_second": {"r²SCAN": 11.7, "HSE06": 11.5, "DD-PBE0": 11.3, "HISS": 10.6, "HSE06, relaxed": 11.5}, "range_in_decades": 1.1, "H's_rate_over_D's": 1.3}}}, {"hop": "H moves among the metals", "saddles_on_the_way": 2, "H_moves_Å": [2.74], "film's_change": {"furthest_move": "O by 0.66 Å", "move_over_0.5_Å": "3 O and 1 Zn", "bonds_broken": "1 Zn–O", "bonds_made": "3 Zn–O"}, "saddle": {"its_unstable_mode_moves_most": "H", "hydrogen": [{"nearest_O_Å": 2.279, "its_metals": "Zn at 1.86 Å (4 O), In at 1.92 Å (5 O)", "Bader_charge_e": -0.42}], "atoms_within_3.5_Å_of_the_moving_H_xyz": "H 0.00 0.00 0.00; Zn 0.89 1.45 -0.76; In -1.91 -0.09 -0.11; O 1.55 -1.43 0.88; O -1.05 1.67 -1.22; O -1.06 -1.79 -1.13; Ga 0.25 -2.47 -0.01; Zn -0.14 -0.47 -2.45; O 1.10 1.97 1.11; O -0.69 -0.46 2.60; O 2.69 0.90 -1.07; In 0.08 1.49 2.82; Ga 0.87 -1.69 2.67; In 3.24 -0.33 0.47; O -2.78 1.52 1.00; Zn -1.49 2.97 0.25", "imaginary_wavenumber_cm⁻¹": 285}, "end": {"hydrogen_is": "H on metal", "hydrogen": [{"nearest_O_Å": 2.268, "its_metals": "In at 1.79 Å (5 O), In at 2.03 Å (5 O)", "Bader_charge_e": -0.43}]}, "end_over_the_start_eV": {"r²SCAN": 0.46, "HSE06": 0.45, "DD-PBE0": 0.46, "HISS": 0.54, "HSE06, relaxed": 0.45}, "barrier_eV": {"r²SCAN": 0.94, "HSE06": 0.95, "DD-PBE0": 0.98, "HISS": 1.15, "HSE06, relaxed": 0.95}, "barrier's_range_across_methods": {"eV": 0.21, "percent_of_their_mean": 21}, "zero-point_change_eV": -0.1, "rates": {"100 °C": {"prefactor_THz": 230.0, "log10_of_the_rate_per_second": {"r²SCAN": 1.6, "HSE06": 1.5, "DD-PBE0": 1.2, "HISS": -1.2, "HSE06, relaxed": 1.5}, "range_in_decades": 2.8, "H's_rate_over_D's": 1.7}, "250 °C": {"prefactor_THz": 140.0, "log10_of_the_rate_per_second": {"r²SCAN": 5.1, "HSE06": 5.0, "DD-PBE0": 4.7, "HISS": 3.1, "HSE06, relaxed": 5.0}, "range_in_decades": 2.0, "H's_rate_over_D's": 1.4}, "400 °C": {"prefactor_THz": 110.0, "log10_of_the_rate_per_second": {"r²SCAN": 7.0, "HSE06": 6.9, "DD-PBE0": 6.7, "HISS": 5.4, "HSE06, relaxed": 6.9}, "range_in_decades": 1.6, "H's_rate_over_D's": 1.3}}}]}], "note_on_the_runs": "A run of rough relaxations has up to four, with the time of all and the steps of the longest.", "run_times": ["rough r²SCAN relaxations of a search, in our DFT code, 15 runs (169 atoms): 135 to 515 s each on 8 vCPUs (AMD EPYC).", "rough r²SCAN bands, with their saddles and descents, in our DFT code, 60 runs (169 atoms): 273 to 2,346 s each on 8 vCPUs (AMD EPYC, Intel Xeon).", "r²SCAN saddle search and single point, in our DFT code, 6 runs (169 atoms): 248 to 333 s each on 8 vCPUs (AMD EPYC).", "single points in HSE06, DD-PBE0, HISS, with the search for lower states, in our DFT code, 10 runs (169 atoms): 38 to 60 s each on one H200.", "HSE06 saddle search and single point, in our DFT code, 5 runs (169 atoms): 31 to 37 s each on one H200.", "r²SCAN relaxation and single point, in our DFT code, 5 runs (169 atoms): 232 to 281 s each on 8 vCPUs (AMD EPYC).", "HSE06 relaxation and single point, in our DFT code, 5 runs (169 atoms): 22 to 35 s each on one H200.", "the whole cell's rough r²SCAN force constants, by finite differences, in our DFT code, 7 runs (169 atoms): 158 to 215 s each on one H200.", "the whole cell's rough r²SCAN force constants, by finite differences, in our DFT code (169 atoms): 189 s on one H100.", "single points in r²SCAN, HSE06, DD-PBE0, HISS, with the search for lower states, in our DFT code, 2 runs (169 atoms): 47 to 50 s each on one H100."]}